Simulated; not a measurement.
{"formula": "Al5O6(BO3)", "space_group": "Cmc2_1", "property": "lattice thermal conductivity", "of": {"temperature_K": 600}, "method": {"name": "the phonons' Boltzmann equation with three-phonon, four-phonon and isotope scattering, and wave-like tunnelling between branches, on forces from r²SCAN", "program": "The DFT code, phono3py 4.13 and FourPhonon 1.3, with our own scripts for the force constants", "known_error": "In our test of r²SCAN near 300 K on 44 crystals that are bonded in three dimensions, it lay typically 13% above single crystals' measured values and 50% above polycrystals', and one in ten was off by a factor of 2."}, "notes": ["The crystal is taken as perfectly ordered, and any mixing of its elements on one kind of site, as in a solid solution, would usually lower the conductivity, and greatly if their masses differ widely.", "The conductivity is a mean over directions, for the perfect lattice as it is at 0 K, whether or not that survives to this temperature.", "The force constants were fitted to the forces in 70 randomly displaced supercells, with Born charges found by perturbation theory with r²SCAN.", "The strongest bonds set the cubic forces' share, which says little of a loosely held atom.", "The carriers' medians are weighted by the heat that each mode carries, and that of the free path needn't be the product of the other two. These medians follow whichever modes still carry the heat, so more scattering can raise them.", "Branches are counted from the lowest at each wavevector.", "The phonons' mesh has 210 wavevectors, and a listed mode's share of the heat is that of all its equivalent wavevectors together. The modes nearest Γ also stand for the longer waves that the mesh misses, so their shares, and those of the lowest frequencies, depend on the mesh. The four-phonon rates are sampled at random, so the lifetime and share of a mode that is scattered mostly that way can be far off.", "Tunnelling between branches is in the conductivity, and is left out of the shares of the heat and of the medians.", "The grains' walls are taken to scatter every phonon. The values by axis within one grain have the bulk crystal's tunnelling.", "An element's sites are numbered in the order in which the structure lists them.", "Wavevectors q are in the reciprocal axes of the conventional cell. After ≡ comes the shortest equivalent one.", "The remaining notes are on the crystal's structure and ground state.", "The gap in r²SCAN is typically 20 to 30% too narrow, by our tests."], "structure": {"cell": {"a": 5.678, "b": 14.997, "c": 7.698}, "sites": [["Al", "4a", 0, 0.0563, 0.0001], ["Al", "4a", 0, 0.2031, 0.3508], ["Al", "4a", 0, 0.2444, 0], ["Al", "8b", 0.248, 0.116, 0.6844], ["B", "4a", 0, 0.4847, 0.4623], ["O", "4a", 0, 0.0456, 0.6115], ["O", "4a", 0, 0.1478, 0.1473], ["O", "4a", 0, 0.1695, 0.8161], ["O", "4a", 0, 0.3088, 0.2489], ["O", "4a", 0, 0.4536, 0.0911], ["O", "8b", 0.2104, 0.4523, 0.398], ["O", "8b", 0.2428, 0.1903, 0.4843]], "relaxed_in": "r²SCAN", "starting_structure": "a calculated one from the Materials Project"}, "values": {"conductivity_W_per_m_K": 4.8, "conductivity_by_axis_W_per_m_K": {"a": 6.1, "b": 3.7, "c": 4.8}, "isotopically_pure_conductivity_W_per_m_K": 4.9, "conductivity_in_100_nm_grains_W_per_m_K": 3.8, "conductivity_by_axis_within_one_100_nm_grain_W_per_m_K": {"a": 5.0, "b": 2.8, "c": 3.7}, "frequency_below_which_heat_is_carried_in_100_nm_grains_cm-1": {"50%": 110, "90%": 423}, "percent_of_heat_by_the_lowest_three_branches_in_100_nm_grains": 61, "lattice_thermal_diffusivity_mm2_per_s": 1.5, "isochoric_heat_capacity_MJ_per_m3_K": 3.24, "heat_carriers": {"median_free_path_nm": 25, "median_speed_km_per_s": 4.9, "median_lifetime_ps": 3.9, "percent_of_heat_capacity_that_carries_half_the_heat": 0.37}, "frequency_below_which_heat_is_carried_cm-1": {"50%": 90, "90%": 367}, "percent_of_heat_by_frequency_cm-1": {"0 to 100": 54, "100 to 200": 25, "200 to 300": 8, "300 to 400": 5, "400 to 500": 3, "500 to 600": 3, "over 600": 3}, "percent_of_heat_by_branch": {"1": 23, "2": 30, "3": 18, "4": 3, "5": 1, "6": 1, "7 to 90": 24}, "modes_that_carry_the_most_heat": [{"branch": 1, "at": "q = (0, 1/3, 0)", "equivalent_wavevectors": 2, "frequency_cm-1": 39, "speed_km_per_s": 5.2, "lifetime_ps": 42, "percent_of_heat": 6.1}, {"branch": 2, "at": "q = (0, 0, 1/5)", "equivalent_wavevectors": 2, "frequency_cm-1": 51, "speed_km_per_s": 5.8, "lifetime_ps": 24, "percent_of_heat": 5.3}, {"branch": 2, "at": "q = (0, 1/3, 1/5)", "equivalent_wavevectors": 4, "frequency_cm-1": 63, "speed_km_per_s": 5.3, "lifetime_ps": 17, "percent_of_heat": 5.1}, {"branch": 1, "at": "q = (1/7, 0, 0)", "equivalent_wavevectors": 2, "frequency_cm-1": 44, "speed_km_per_s": 5.2, "lifetime_ps": 28, "percent_of_heat": 4.7}, {"branch": 2, "at": "q = (1/7, 0, 0)", "equivalent_wavevectors": 2, "frequency_cm-1": 50, "speed_km_per_s": 5.8, "lifetime_ps": 17, "percent_of_heat": 3.7}, {"branch": 3, "at": "q = (1/7, 1/3, 0)", "equivalent_wavevectors": 4, "frequency_cm-1": 108, "speed_km_per_s": 9.0, "lifetime_ps": 4.0, "percent_of_heat": 3.3}, {"branch": 3, "at": "q = (0, 0, 1/5)", "equivalent_wavevectors": 2, "frequency_cm-1": 81, "speed_km_per_s": 8.7, "lifetime_ps": 6.0, "percent_of_heat": 3.0}, {"branch": 3, "at": "q = (1/7, 0, 1/5)", "equivalent_wavevectors": 4, "frequency_cm-1": 123, "speed_km_per_s": 9.6, "lifetime_ps": 2.8, "percent_of_heat": 2.7}], "heat_capacity_weighted_anharmonic_linewidth_percent_of_frequency": 2.6, "cubic_forces_at_classical_thermal_displacements_percent_of_harmonic": 17, "four_phonon_percent_of_heat_carrying_phonons_scattering": 15, "tunnelling_percent_of_conductivity": 25}, "ground_state": {"method": "r²SCAN", "program": "dft", "energy_above_hull_meV_per_atom": 0, "magnetic_order": "none"}, "notes_on_the_results": {"notes": ["The conductivity would be 15% higher without four-phonon scattering, and unchanged in the relaxation-time approximation.", "Our own correction for the longest sound waves, which phono3py's mesh samples poorly, gives 15% of the conductivity.", "Tunnelling isn't calculated again for the mean values without four-phonon scattering, with one isotope of each element and in grains, but is held at 1.2 W/(m K).", "By the fitted force constants, the lowest optical mode at Γ is 123 cm⁻¹, with 72% of its kinetic energy on O (17% on O7 and 16% on O6) and 23% on Al (15% on Al3); and the lowest mode of the waves that double the cell, at q = (1, 0, 1/2) ≡ (0, 1, 1/2), is 88 cm⁻¹, with 59% of its kinetic energy on O (24% on O6) and 37% on Al (17% on Al4).", "A separate calculation of its harmonic spectrum, by frozen waves, found no imaginary mode at its own wavevectors."]}, "run_times": {"this_property": ["Drawing of randomly displaced supercells: 6 s on 4 vCPUs (AMD EPYC).", "r²SCAN single point, 74 runs: from 8 s (90 atoms, 6 k-points) to 32 s (150 atoms, 2×2×2 k-mesh) on 16 vCPUs (AMD EPYC), summing to 21 min.", "r²SCAN DFPT permittivity and Born charges with their ground state (30 atoms, 36 k-points, further k-points of its own for the field's response): 16 s on 16 vCPUs (AMD EPYC).", "phono3py and FourPhonon, phonon Boltzmann transport with three-phonon scattering and randomly sampled four-phonon processes, after a fit of force constants to given forces (30 atoms, 210 three-phonon q-points): 8.0 min on 16 vCPUs (AMD EPYC).", "Together these used 7.7 vCPU-hours."]}}